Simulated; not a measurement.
{"formula": "Ba2GaBiO", "space_group": "P2_1/m", "property": "spin–orbit splittings at the band edges", "method": {"name": "r²SCAN with spin–orbit coupling", "program": "dft", "known_error": "In our tests on 11 semiconductors with no atom heavier than tellurium, r²SCAN's split-off energies were typically 5% under the measured ones (in Carrier and Wei, arXiv:cond-mat/0403409), while its gaps are usually too narrow, and its spin splittings have had only one test against measurement (Sakano et al., arXiv:1205.3005)."}, "notes": ["The bands, and so the gap, were made self-consistent with spin–orbit coupling, with no atom moved.", "The crystal has an inversion, which with time reversal keeps every level twofold, so no band's spins are split.", "Coordinates of k are in the reciprocal axes of the conventional cell.", "The remaining notes are on the crystal's structure and ground state.", "Without spin–orbit coupling, the gap in r²SCAN+rVV10 of a compound of Pb, Bi or Po can be far wider than the real one, as it is in PbTe and Bi₂Te₃."], "values": {"r²SCAN_gap_without_the_coupling_eV": 0.29, "r²SCAN_gap_with_the_coupling_eV": 0.31, "valence_top_at": "near k = (0.4, 0.1, 0.21)", "conduction_bottom_at": "zone-boundary point k = (0.5, 0, −0.5)", "valence_spin_splitting_meV": 0, "valence_spin_splitting_coefficient_α_eV_Å": 0, "conduction_spin_splitting_meV": 0, "conduction_spin_splitting_coefficient_α_eV_Å": 0}, "structure": {"cell": {"a": 6.906, "b": 4.588, "c": 10.061, "beta": 104.83}, "sites": [["Ba", "2e", 0.1881, 0.25, 0.4097], ["Ba", "2e", 0.7008, 0.25, 0.9079], ["Ga", "2e", 0.646, 0.25, 0.3264], ["Bi", "2e", 0.1723, 0.25, 0.7903], ["O", "2e", 0.3727, 0.25, 0.2243]], "relaxed_in": "r²SCAN+rVV10", "starting_structure": "a calculated one from the Alexandria database"}, "ground_state": {"method": "r²SCAN+rVV10", "program": "dft", "energy_above_hull_meV_per_atom": 68, "magnetic_order": "none"}, "notes_on_the_results": {"notes": ["Without the coupling, neither edge is a threefold level that lies clear of the other bands, so no split-off energy is given."]}, "run_times": {"this_property": ["r²SCAN single point, 2 runs (10 atoms): 10 s (36 k-points) and 18 s (120 k-points) on 4 vCPUs (AMD EPYC).", "r²SCAN single point with band energies (10 atoms, 80 k-points, bands at 142 k-points): 14 s on 16 vCPUs (AMD EPYC).", "r²SCAN single point with band energies (10 atoms, 80 k-points, bands at 32 k-points): 21 s on 4 vCPUs (AMD EPYC).", "r²SCAN+SOC single point with band energies (10 atoms, 50 k-points, with a search for the band edges over many further k-points): 16 s on 16 vCPUs (AMD EPYC).", "Together these used 11 vCPU-minutes."]}}